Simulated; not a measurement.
{"formula": "Ba2CrO4", "space_group": "Pnma", "property": "vacancy", "of": {"defect": "O vacancy", "site": ["O", "8d", 0.1915, 0.0046, 0.648], "charge": 0}, "method": {"name": "r²SCAN+U (U = 1 eV on Cr) supercell, relaxed in a fixed cell", "program": "dft", "known_error": ""}, "notes": ["It is in a ferrimagnetic supercell of 112 atoms that repeats every 13.0 Å.", "With a U, the energy of elemental O has a shift that is fitted to measured formation enthalpies.", "In the compound the chemical potential of O is at most its element's, and wherever it is lower, the vacancy costs less by as much.", "Only the neutral defect was calculated, though in a crystal with a gap a charged one may cost less.", "An element's sites are numbered in the order in which the structure lists them.", "The remaining notes are on the crystal's structure and ground state.", "In our tests on oxides, the gap in r²SCAN with a U missed measured ones by 0.5 eV on average, and was about as often too wide as too narrow.", "r²SCAN+U can choose the wrong magnetic order, or give one to a crystal that really has none."], "caution": "Some of these results are doubtful; see the notes after them.", "structure": {"cell": {"a": 7.637, "b": 5.9, "c": 10.526}, "sites": [["Ba", "4c", 0.0059, 0.25, 0.1961], ["Ba", "4c", 0.3494, 0.25, 0.9262], ["Cr", "4c", 0.2816, 0.25, 0.5783], ["O", "4c", 0.0107, 0.25, 0.9197], ["O", "4c", 0.1888, 0.25, 0.4217], ["O", "8d", 0.1915, 0.0046, 0.648]], "relaxed_in": "r²SCAN+U (U = 1 eV on Cr)", "starting_structure": "a calculated one from the Materials Project"}, "values": {"formation_energy_with_its_atom_put_in_its_element_eV": 5.19, "element_as": "O₂'s fitted energy", "change_of_net_moment_muB": 0.0}, "ground_state": {"method": "r²SCAN+U", "program": "dft", "energy_above_hull_meV_per_atom": 0, "magnetic_order": "ferrimagnetic", "kind_of_order_is_decided_in_this_method": false}, "notes_on_the_results": {"notes": ["Those differ slightly, which adds to the error of any difference between the runs, and can by itself fail a check.", "Of the sites that DFT relaxed, the cheapest is O3.", "Relaxing moves the nearest atom, Cr, by 0.02 Å outwards.", "The crystal's gap in r²SCAN+U is 1.83 eV, and the vacancy leaves 1.0 electrons in it, about 0.9 eV above the valence band. Further filled levels lie up to about 0.3 eV above the valence band.", "Taken as a simple anion's, the vacancy frees two electrons. A U can hold them on single atoms, so relaxations were started with them on chosen atoms, and with none chosen. In the lowest, they go mainly to 1 Cr at 1.8 Å from the empty site. The moment within that atom's sphere is 1.7 μB, against 1.5 in the crystal. Of the four starts, three ended in that state. The start on 1 Cr at 1.8 Å ended with them on 1 Cr at 1.8 Å, 0.07 eV higher, and with a net moment of 18.0 μB in the cell against the lowest's 16.0. Other placements may be lower.", "A learned potential (PET-OMat) gave DFT its first guesses, and found no other low minimum by pushing the atoms around this vacancy. Also relaxed: another O3, at the same energy (its largest move is O's 0.34 Å and its highest filled level lies about 0.9 eV above the valence band); a third O3, at the same energy (its largest move is O's 0.34 Å and its highest filled level lies about 0.9 eV above the valence band); a fourth O3, at the same energy (its largest move is O's 0.33 Å and its highest filled level lies about 0.9 eV above the valence band); O2, 0.01 eV higher; another O2, 0.01 eV higher; a third O2, 0.01 eV higher; a fourth O2, 0.01 eV higher; O1, 0.14 eV higher; another O1, 0.14 eV higher; a third O1, 0.15 eV higher; a fourth O1, 0.15 eV higher.", "The remaining notes are on the crystal's structure and ground state.", "The magnetic order is undecided, since the lowest states are too close to rank with confidence.", "The gap depends on the order: in r²SCAN+U and on the same k-points, another state, with opposed spins and no net moment, has a gap that is 0.08 eV wider."]}, "run_times": {"this_property": ["The learned potential PET-OMat, relaxations of a supercell with a vacancy (111 atoms, 12 defect positions): 6.9 min on 16 vCPUs (AMD EPYC).", "r²SCAN+U relaxation in a fixed cell, 48 runs (4 k-points, spin-polarised): from 2.2 min (112 atoms, 5 steps) to 9.4 min (111 atoms, 8 steps) on 16 vCPUs, summing to 3.6 h.", "r²SCAN+U single point (28 atoms, 16 k-points, spin-polarised): 36 s on 4 vCPUs (Intel Xeon).", "r²SCAN+U single point, 14 runs (spin-polarised): from 22 s (28 atoms, 32 k-points) to 5.5 min (111 atoms, 2×2×2 k-mesh) on 16 vCPUs (Intel Xeon), summing to 39 min.", "r²SCAN+U relaxation in a fixed cell (111 atoms, 4 k-points, spin-polarised, 9 steps): 44 min on 16 vCPUs (Intel Xeon).", "Together these used 81 vCPU-hours.", "Its runs, timed or not, include those on the perfect crystal, but not any shared ones behind its element's energy."]}}